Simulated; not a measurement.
{"formula": "BaCa5Te6", "space_group": "C2/m", "property": "dielectric response", "method": {"name": "r²SCAN perturbation theory for the field, and r²SCAN+rVV10 finite displacements for the vibrations, at 0 K", "program": "dft", "known_error": "In our tests against measurements, in r²SCAN, electronic permittivities of main-group and closed-shell compounds were typically 4% too high (65 crystals), and static ones under 20 were 4% off (85, mostly measured at room temperature)."}, "notes": ["The indices and the reflectance, at normal incidence, hold well below the gap and above the vibrations, and the polarisability is by Clausius and Mossotti's relation. A single permittivity is a mean over directions, and the single index and the reflectance follow from the mean electronic permittivity. The principal indices are listed lowest first, and the birefringence is their spread.", "Tensors have x along a and y in the plane of a and b, and a Born tensor is that of the atom at its site's listed position, with a row for each direction of the field. An element's sites are numbered in the structure's order.", "The listed frequencies are harmonic, at Γ and transverse, with each degenerate set given once. Stability away from Γ wasn't calculated.", "The values leave out spin–orbit coupling.", "The remaining notes are on the crystal's structure and ground state.", "The gap in r²SCAN+rVV10 is typically 20 to 30% too narrow, by our tests.", "With spin–orbit coupling a gap in r²SCAN+rVV10 is usually too narrow, so it needn't be nearer the real one than the gap without."], "values": {"static_permittivity": 11.8, "electronic_permittivity": 5.87, "ionic_permittivity": 5.89, "refractive_index": 2.42, "principal_refractive_indices": [2.422, 2.423, 2.424], "birefringence": 0.002, "reflectance_below_the_gap": 0.173, "electronic_polarisability_Å3_per_formula_unit": 60.0, "static_permittivity_tensor": [[11.8, 0, -0.1], [0, 11.7, 0], [-0.1, 0, 11.8]], "electronic_permittivity_tensor": [[5.87, 0, 0.01], [0, 5.87, 0], [0.01, 0, 5.87]], "born_charges_e": [{"site": "Ba", "mean": 2.56, "tensor": [[2.57, 0, 0.01], [0, 2.6, 0], [0, 0, 2.52]]}, {"site": "Ca1", "mean": 2.36, "tensor": [[2.29, 0, -0.06], [0, 2.48, 0], [-0.05, 0, 2.29]]}, {"site": "Ca2", "mean": 2.39, "tensor": [[2.34, 0, 0], [0, 2.33, 0], [0, 0, 2.49]]}, {"site": "Ca3", "mean": 2.36, "tensor": [[2.43, 0, 0.03], [0, 2.35, 0], [0.03, 0, 2.29]]}, {"site": "Te1", "mean": -2.4, "tensor": [[-2.4, 0, -0.02], [0, -2.39, 0], [-0.02, 0, -2.41]]}, {"site": "Te2", "mean": -2.4, "tensor": [[-2.4, -0.01, 0.01], [0, -2.41, 0.02], [0.01, 0.02, -2.39]]}], "infrared_active_frequencies_cm-1": [66, 68, 69, 80, 90, 98, 114, 118, 119, 130, 143, 145, 151, 152, 163, 172, 190, 215], "permittivity_that_each_adds": [0.14, 0.2, 0.1, 0.0, 0.02, 0.07, 0.11, 0.06, 0.18, 0.27, 1.11, 1.32, 0.02, 1.27, 0.22, 0.54, 0.19, 0.06], "other_optical_frequencies_cm-1": [76, 77, 78, 81, 85, 95, 100, 111, 116, 136, 147, 154, 157, 179, 186], "highest_polar_longitudinal_frequency_cm-1": 225}, "structure": {"cell": {"a": 7.926, "b": 13.724, "c": 7.918, "beta": 109.57}, "sites": [["Ba", "2a", 0, 0, 0], ["Ca", "2d", 0, 0.5, 0.5], ["Ca", "4g", 0, 0.3323, 0], ["Ca", "4h", 0, 0.1632, 0.5], ["Te", "4i", 0.2622, 0, 0.7416], ["Te", "8j", 0.2391, 0.3257, 0.7414]], "relaxed_in": "r²SCAN+rVV10", "starting_structure": "a calculated one from the Alexandria database"}, "ground_state": {"method": "r²SCAN+rVV10", "program": "dft", "energy_above_hull_meV_per_atom": 25, "magnetic_order": "none"}, "notes_on_the_results": {"notes": ["Of the 5.89 that the ions add to the mean permittivity, 1.32 comes from the vibration at 145 cm⁻¹ (kinetic energy 80% Ca and 18% Te), 1.27 from that at 152 cm⁻¹ (79% Ca and 18% Te) and 1.11 from that at 143 cm⁻¹ (79% Ca and 20% Te). The lowest vibration that adds 0.1 or more is at 66 cm⁻¹ (61% Te and 33% Ba), and adds 0.14. The polar vibrations' mean frequency, weighted by what each adds and taken over inverse squares, is 129 cm⁻¹.", "The lowest optical vibration's kinetic energy is 61% Te and 33% Ba, and the highest one's 96% Ca.", "The structure's symmetry forbids piezoelectricity."]}, "run_times": {"this_property": ["r²SCAN+rVV10 finite-difference Γ-point phonons with their ground state (12 atoms, 36 k-points): 3.2 min on 16 vCPUs (Intel Xeon).", "r²SCAN DFPT permittivity and Born charges with their ground state (12 atoms, 36 k-points, further k-points of its own for the field's response): 49 s on 16 vCPUs (AMD EPYC).", "Together these used 64 vCPU-minutes."]}}